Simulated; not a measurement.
{"formula": "InZrS2", "space_group": "R3m", "property": "optical response and colour of a metal", "method": {"name": "r²SCAN", "program": "dft", "known_error": "In our tests on 21 metals, its reflectance near 633 nm missed the measured one by 4 percentage points in the median, but by 19 to 28 in copper, TiN and AuAl₂, and in an earlier test by 38 in VN."}, "notes": ["The spectrum is that of independent particles, without local fields or spin–orbit coupling. The free electrons' damping isn't calculated, but taken as 0.1 eV. The transitions between bands are smeared by 0.1 eV, and their lifetimes, which would smooth peaks and dips, are left out.", "A reflectance is a flat surface's at normal incidence, and the colour is that of its mirror reflection in daylight. They and ε are means over polarisations. The film is free-standing and has that mean ε, and the sunlight is AM1.5G. The sphere is far smaller than the wavelength, and a value for a range is a mean over photon energy. The dip is the lowest clear local minimum from 390 to 750 nm, and its place is only rough.", "The lowest plasmon is taken as the first energy at which ε₁ rises through zero with an ε₂ under 2, or under 5 if that zero is sharp. The strongest peak of energy loss can lie far higher."], "caution": "The crystal's structure or ground state is in some doubt; see the notes after the results.", "values": {"unscreened_plasma_energy_of_free_electrons_eV": 3.68, "least_unscreened_plasma_energy_over_polarisations_eV": 1.68, "polarisation_of_plasmon_and_onset": "across c", "lowest_plasmon_eV": 1.89, "interband_onset_eV": null, "width_of_clear_window_above_plasmon_eV": 0.0, "reflectance_percent": {"450 nm": 42, "550 nm": 27, "633 nm": 15, "650 nm": 19}, "permittivity_at_633_nm": {"ε1": 3.9, "ε2": 1.6}, "dip_in_reflectance": {"wavelength_nm": 630, "reflectance_percent": 15}, "interband_ε2": {"0.5 eV": 19, "0.75 eV": 23, "1 eV": 24, "1.25 eV": 11, "1.5 eV": 3.3, "2 eV": 1.4, "3 eV": 10, "5 eV": 8.1}, "colour_CIELAB": {"L*": 58, "a*": -9, "b*": -20, "C*": 22}, "sunlight_absorbed_by_an_opaque_piece_percent": 55, "daylight_through_a_10_nm_film_percent": 64, "width_of_hyperbolic_range_eV": 0.37, "absorption_of_a_small_sphere_in_water_um2_per_um3": {"400 to 700 nm": 13, "700 to 1350 nm": 14}, "mean_interband_ε2_from_800_to_2500_nm": 16}, "structure": {"cell": {"a": 3.595, "c": 25.188}, "sites": [["In", "3a", 0, 0, 0], ["Zr", "3a", 0, 0, 0.1633], ["S", "3a", 0, 0, 0.5571], ["S", "3a", 0, 0, 0.769]], "relaxed_in": "r²SCAN", "starting_structure": "a calculated one from the Alexandria database"}, "ground_state": {"method": "r²SCAN", "program": "dft", "energy_above_hull_meV_per_atom": 46, "magnetic_order": "none"}, "notes_on_the_results": {"notes": ["The free electrons' plasma energy is 3.68 eV (4.3 across c and 1.7 along c). The plasmon is given for light polarised across c, where the crystal conducts best. With the transitions between bands, the lowest plasmon lies at 1.89 eV, where that polarisation's ε₁ rises through zero and ε₂, with the free electrons' part, is 1.9. By axis, the lowest plasmons are: 1.89 eV across c and none under 8 eV (a zero at 0.29 eV is too damped) along c.", "Up to 8 eV, the mean ε₂ of the transitions between bands has local peaks of 24 at 0.9 eV, 13 at 2.7 eV and 11 at 5.4 eV. For light polarised across c, the ε₂ of the transitions between bands is already over 1 at 0.3 eV, the lowest energy that is looked at, so no onset is given. It is over 1 at the plasmon, so no clear window, in which it would stay under 1, opens there.", "At 633 nm, by axis, ε is 1.3 + 1.8i across c and 9.2 + 1.3i along c. Depending on the polarisation, it reflects 10% across c and 26% along c, a contrast of 16 points.", "Between 0.5 and 5 eV, a small sphere of it in water absorbs with its most prominent peak at 1.73 eV, where its cross-section for each volume is 49 μm² per μm³ and ε is −3.2 + 2.5i for the polarisation that absorbs most. The sphere's plasmon needs ε₁ near −3.5 and a small ε₂.", "From 1.40 eV to 1.77 eV the crystal is hyperbolic: ε₁ is negative for one polarisation and positive for another, and in both larger in size than ε₂. The loss matters least at 1.46 eV, where ε is −10 + 5.1i across c and 3.5 + 1.8i along c. Its lower end is set by the positive ε₁, and just beyond it ε is 2.2 + 2.3i along c. Its upper end is set by the negative ε₁, and just beyond it ε is −2.1 + 2.3i across c.", "The remaining notes are on the crystal's structure and ground state.", "Another structure of this formula, one from Alexandria in space group P-3m1, lies 9 meV per atom below the crystal."]}, "run_times": {"this_property": ["r²SCAN single point with independent-particle optics (4 atoms, 722 k-points, 361-point k-mesh for the optics, 52 bands, k·p interpolation between the k-points): 42 s on 4 vCPUs (Intel Xeon)."]}}